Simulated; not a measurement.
{"formula": "BaLa2Ti3O10", "space_group": "Cmcm", "property": "lattice thermal conductivity", "of": {"temperature_K": 300}, "method": {"name": "harmonic phonons by finite displacements in r²SCAN", "program": "Our DFT code for the forces and phonopy 4.13 for the interpolation, with our own scripts for the force constants and sums", "known_error": "In our tests of r²SCAN, 11 of 136 crystals with a measured structure had an imaginary mode, and in 7 crystals whose lowest mode was at 20i to 73i cm⁻¹, VASP's lay within 9 cm⁻¹ of it."}, "notes": ["Wavevectors q are in the reciprocal axes of the conventional cell.", "The remaining notes are on the crystal's structure and ground state.", "The gap in r²SCAN is typically 20 to 30% too narrow, by our tests."], "caution": "Some of these results are doubtful; see the notes after them.", "structure": {"cell": {"a": 3.914, "b": 28.37, "c": 7.679}, "sites": [["Ba", "4c", 0, 0.2589, 0.25], ["La", "4c", 0, 0.4266, 0.25], ["La", "4c", 0, 0.579, 0.25], ["Ti", "4a", 0, 0, 0], ["Ti", "8f", 0, 0.1473, 0.5039], ["O", "4b", 0, 0.5, 0], ["O", "4c", 0, 0.1456, 0.25], ["O", "4c", 0, 0.875, 0.25], ["O", "4c", 0, 0.9865, 0.25], ["O", "8f", 0, 0.0669, 0.0424], ["O", "8f", 0, 0.2081, 0.5433], ["O", "8f", 0, 0.367, 0.0064]], "relaxed_in": "r²SCAN", "starting_structure": "a calculated one from the Materials Project"}, "values": {"conductivity_W_per_m_K": null}, "ground_state": {"method": "r²SCAN", "program": "our DFT code", "energy_above_hull_meV_per_atom": 0, "magnetic_order": "none"}, "notes_on_the_results": {"notes": ["No conductivity was calculated, since the Boltzmann equation needs every phonon to be real.", "There are imaginary modes at 1 of the 6 wavevectors that were calculated. The lowest calculated mode is 95i cm⁻¹ at q = (1/2, 1/2, 0). It has 94% of its kinetic energy on O. O moves furthest. So the crystal would distort at 0 K, unless zero-point motion prevents it. Heat can make such a structure stable, which harmonic phonons can't show."]}, "run_times": {"this_property": ["Our DFT code, r²SCAN single point, 139 runs: from 18 s (32 atoms, 80 k-points) to 3.0 min (64 atoms, 40 k-points) on 16 vCPUs (AMD EPYC), summing to 2.6 h.", "Our DFT code, r²SCAN DFPT permittivity and Born charges with their ground state (32 atoms, 60 k-points, further k-points of its own for the field's response): 59 s on 16 vCPUs (AMD EPYC).", "phonopy, phonon spectrum and thermal properties from given force constants (32 atoms): 12 s on 4 vCPUs (AMD EPYC).", "phonopy, phonon density of states from given force constants (32 atoms): 6 s on 4 vCPUs (AMD EPYC).", "Together these used 41 vCPU-hours."]}}